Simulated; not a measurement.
{"formula": "WFe4Pt5", "space_group": "P4/mmm", "property": "altermagnetism and spin splitting", "method": {"name": "r²SCAN", "program": "dft", "known_error": "Its classing of a given order agreed with a second analysis for all 137 antiferromagnets in our tests, so it is as sure as the calculated order and structure."}, "notes": ["These values belong to the calculated collinear order, which may well not be the real one, and another order would have others.", "In the calculated order, spins are parallel out to 7.74 Å, and opposed in all of the Fe1–Fe1 pairs at 7.83 Å and in none of the Fe1–Fe2 pairs at 7.93 Å. An element's sites are numbered as they come in the structure. The real crystal's pattern can be another.", "The values leave out spin–orbit coupling.", "The remaining notes are on the crystal's structure and ground state.", "r²SCAN puts the magnetic metals Cr, Fe and Co too low in energy beside many of their compounds, so one that has been made can seem unstable, most of all where that element is among its competing phases.", "r²SCAN can give a metal moments that are too large, or that the real one lacks, and can choose the wrong order."], "caution": "The crystal's structure or ground state is in some doubt; see the notes after the results.", "structure": {"cell": {"a": 2.735, "c": 18.991}, "sites": [["W", "1a", 0, 0, 0], ["Fe", "2g", 0, 0, 0.2063], ["Fe", "2g", 0, 0, 0.402], ["Pt", "1d", 0.5, 0.5, 0.5], ["Pt", "2h", 0.5, 0.5, 0.1045], ["Pt", "2h", 0.5, 0.5, 0.304]], "relaxed_in": "r²SCAN", "starting_structure": "a calculated one from the Alexandria database"}, "values": {"is_altermagnet": false, "largest_spin_moment_within_a_sphere_μB": 3.29}, "ground_state": {"method": "r²SCAN", "program": "dft", "energy_above_hull_meV_per_atom": 11, "magnetic_order": "antiferromagnetic", "kind_of_order_is_decided_in_this_method": false}, "notes_on_the_results": {"notes": ["It isn't an altermagnet, since a translation takes one spin's atoms to the other's, which makes the two spins' bands the same at every k-point. None of the orders that were searched is one.", "The remaining notes are on the crystal's structure and ground state.", "The magnetic order is undecided, since the lowest states are too close to rank with confidence."]}}